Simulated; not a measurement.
{"formula": "C10H4Ba2O9", "space_group": "C2/c", "property": "refractive index and optical absorption", "method": {"name": "r²SCAN+rVV10 by independent particles, moved to HSE06's gap, without excitons, local fields, phonons or spin–orbit coupling", "program": "dft", "known_error": "In our tests on 54 crystals with direct gaps over 1.2 eV, it missed the refractive index measured below the gap by 3% on average, while Abbe numbers were about a quarter too high, and absorption near the edge was often only half the measured."}, "notes": ["Local fields, which are strong in a molecule or a molecular ion, would lower the index most along its bonds, and can halve the birefringence, though they hardly changed a carbonate's.", "The onsets share the error of HSE06's gap. In our tests on 150 semiconductors to which it gave 1 to 4 eV, HSE06 missed the measured gap by 0.3 eV on average, and was up to about 1 eV too narrow in ionic ones.", "The remaining notes are on the crystal's structure and ground state.", "The gap in r²SCAN+rVV10 is typically 20 to 30% too narrow, by our tests."], "values": {"refractive_index_at_long_wavelengths": 1.82, "electronic_permittivity": 3.32, "refractive_index_at_589_nm": 1.87, "refractive_index_at_589_nm_by_polarisation": {"at 7° from c": 1.7, "nearly perpendicular to the bc plane": 1.94, "along b": 1.96}, "birefringence_at_long_wavelengths": 0.22, "birefringence_at_589_nm": 0.252, "abbe_number": 22, "onset_of_direct_absorption_at_1_per_μm_eV": 3.77, "onset_above_band_gap_eV": 0.02, "onset_of_direct_absorption_at_10_per_μm_eV": 4.02, "direct_absorption_at_589_nm_per_μm": 0, "efficiency_of_an_ideal_solar_cell_0.5_μm_thick_by_direct_absorption_percent": 0.3}, "structure": {"cell": {"a": 7.784, "b": 17.489, "c": 8.97, "beta": 115.08}, "sites": [["Ba", "4e", 0, 0.0294, 0.25], ["Ba", "4e", 0, 0.4315, 0.25], ["H", "8f", 0.0646, 0.3115, 0.6133], ["H", "8f", 0.1084, 0.2201, 0.2935], ["C", "8f", 0.0739, 0.2846, 0.9386], ["C", "8f", 0.0852, 0.2057, 0.9603], ["C", "8f", 0.0936, 0.16, 0.5874], ["C", "8f", 0.2051, 0.4118, 0.9337], ["C", "8f", 0.2355, 0.3287, 0.9763], ["O", "4e", 0, 0.1854, 0.25], ["O", "8f", 0.0799, 0.0872, 0.5726], ["O", "8f", 0.1742, 0.4569, 0.0302], ["O", "8f", 0.1986, 0.4319, 0.7968], ["O", "8f", 0.2505, 0.1936, 0.6424]], "relaxed_in": "r²SCAN+rVV10", "starting_structure": "a measured one from the Crystallography Open Database"}, "ground_state": {"method": "r²SCAN+rVV10", "program": "dft", "energy_above_hull_meV_per_atom": 121, "magnetic_order": "none"}, "notes_on_the_results": {"notes": ["Every transition is moved up by 0.78 eV, which makes the least direct gap 3.77 eV, as in HSE06. That is also its band gap, to within 0.02 eV.", "The transition across r²SCAN+rVV10's least direct gap, at Γ, is weak: its Kane energy 2|p|²/m is 0.04 eV, as a mean over polarisations. The first transition at that point whose mean Kane energy is 1 eV or more lies 1.42 eV higher.", "Some polarisation reaches 1 per μm at 3.77 eV, and at 4.16 eV all of them do, a spread of 0.40 eV. The first polarisation lies at 44° from a and the last along c, 70° apart.", "Up to 11 eV, the mean ε₂, smoothed by 0.1 eV, has peaks of 2.0 at 4.8 eV, 3.7 at 5.5 eV and 2.6 at 7.6 eV."]}, "run_times": {"this_property": ["HSE06 single point with band energies (50 atoms, 20 k-points, bands at 5 k-points): 37 s on 32 vCPUs (AMD EPYC).", "r²SCAN+rVV10 single point with independent-particle optics (50 atoms, 36 k-points, 267 bands, k·p interpolation between the k-points): 48 s on 16 vCPUs (AMD EPYC).", "r²SCAN+rVV10 single point with independent-particle optics (50 atoms, 36 k-points, 1 k-point for the optics, 93 empty bands): 37 s on 16 vCPUs (AMD EPYC).", "Together these used 42 vCPU-minutes."]}}